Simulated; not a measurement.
{"material": "amorphous Sr₀.₉Ga₀.₁O₁.₀₅ on GaN", "family": "amorphous insulators on GaN and silicon carbide", "design": {"channel": "GaN", "host": "Sr", "guest": "Ga", "share": 0.1, "nitrogen": 0}, "what": "one periodic stack of amorphous Sr₀.₉Ga₀.₁O₁.₀₅ and GaN(0001), with two interfaces", "formula": "Ga126Sr49H18N120O67", "method": "Quenched from the melt with the learned potential PET-MAD, and partly relaxed in r²SCAN with the channel's inner planes held. The barriers use this stack's line-up, HSE06 edges for the channel, and dielectric-dependent PBE0 edges for the vibrating glass. The channel is two mirrored halves, whose backs are capped with hydrogen and face each other across a gap.", "check_against_measurements": {"summary": "Barriers for holes were compared with 18 photoemission values from three groups, mostly of simple oxides on GaN. A change of insulator within one group's values was 0.63 eV off, against 1.03 eV for predicting no change, but among the metal oxides alone it was hardly better than predicting no change. Barriers for electrons failed the same check (1.6 eV off, no better than no change), and oxynitrides, the interface's own dipole and the other properties are unchecked.", "properties": {"barrier for holes": {"bar": "missed, with an error in a change of 0.63 eV, where 0.5 was allowed and predicting no change gives 1.03", "least_change_taken_as_resolved": "0.65 eV"}}, "failed": {"barrier for electrons": "an error in a change of 1.63 eV, against a bar of 0.50 and 1.60 for predicting no change"}}, "known_limit": "Against 12 measured cases on GaN and SiC, ten of this method's conduction edges were within about 0.8 eV, as often high as low. MgO's was about 3 eV too low, and that of an oxide of Al and Ti 1.5 eV too high. So a change in the barrier for electrons between insulators was no better than predicting none.", "caveats": ["By our own rule, a cell is partly crystallised if its cations' strongest Bragg peak is over half a perfect crystal's. Glassy ones have 0.15 to 0.4 of it, and some lie between.", "The hybrid's gaps of these glasses can miss those of real films by about 2 eV either way. Silica's is 9.9 eV against a measured 8.9 (Afanas'ev and Stesmans, 2000), and MgO's barriers on GaN are 2.3 eV for holes and 0.1 for electrons, against a measured 1.2 and 2.8 (Supardan and colleagues, 2019)."], "quench_ps": 13.8, "partly_crystallised": false, "strongest_bragg_peak_of_the_cations": 0.398, "barriers_ev": {"electrons": 1.742, "holes": -0.367}, "r2scan_gap_at_one_k_point_ev": 0.775, "largest_force_left_ev_angstrom": 0.5, "structure_from_learned_potential": {"lattice_angstrom": [[9.567, 5.524, 0.0], [-9.567, 5.524, 0.0], [0.0, 0.0, 52.886]], "sites_fractional": [["Ga", 0.001, 0.498, 0.533], ["Ga", 0.1772, 0.8584, 0.532], ["Ga", 0.9844, 0.9914, 0.5323], ["Ga", 0.178, 0.3293, 0.5332], ["Ga", 0.3282, 0.6658, 0.5235], ["Ga", 0.3325, 0.1629, 0.5272], ["Ga", 0.5082, 0.5221, 0.5304], ["Ga", 0.6538, 0.8118, 0.5315], ["Ga", 0.5146, 0.9977, 0.5319], ["Ga", 0.6571, 0.3335, 0.5323], ["Ga", 0.8473, 0.6636, 0.531], ["Ga", 0.8344, 0.1658, 0.5234], ["N", 0.1644, 0.6756, 0.5202], ["N", 0.3524, 0.0071, 0.5175], ["N", 0.1604, 0.1567, 0.5192], ["N", 0.3321, 0.5004, 0.5179], ["N", 0.4995, 0.8276, 0.5174], ["N", 0.4933, 0.3415, 0.5191], ["N", 0.6828, 0.6675, 0.5168], ["N", 0.8184, 0.9897, 0.5181], ["N", 0.6686, 0.1712, 0.5185], ["N", 0.8327, 0.4895, 0.5188], ["N", 0.0046, 0.8383, 0.5184], ["N", 0.0091, 0.3313, 0.5195], ["Ga", 0.1638, 0.6681, 0.4815], ["Ga", 0.3353, 0.9998, 0.4809], ["Ga", 0.1647, 0.165, 0.4817], ["Ga", 0.3333, 0.4979, 0.4806], ["Ga", 0.5022, 0.8348, 0.4804], ["Ga", 0.5002, 0.3353, 0.4815], ["Ga", 0.6695, 0.6671, 0.4808], ["Ga", 0.8318, 0.9965, 0.4808], ["Ga", 0.6648, 0.1676, 0.481], ["Ga", 0.8327, 0.4985, 0.482], ["Ga", 0.0, 0.8338, 0.4818], ["Ga", 0.0034, 0.3356, 0.4814], ["N", 0.0, 0.5, 0.4693], ["N", 0.1667, 0.8333, 0.4693], ["N", 0.0, 0.0, 0.4693], ["N", 0.1667, 0.3333, 0.4693], ["N", 0.3333, 0.6667, 0.4693], ["N", 0.3333, 0.1667, 0.4693], ["N", 0.5, 0.5, 0.4693], ["N", 0.6667, 0.8333, 0.4693], ["N", 0.5, 0.0, 0.4693], ["N", 0.6667, 0.3333, 0.4693], ["N", 0.8333, 0.6667, 0.4693], ["N", 0.8333, 0.1667, 0.4693], ["Ga", 0.0, 0.5, 0.4323], ["Ga", 0.1667, 0.8333, 0.4323], ["Ga", 0.0, 0.0, 0.4323], ["Ga", 0.1667, 0.3333, 0.4323], ["Ga", 0.3333, 0.6667, 0.4323], ["Ga", 0.3333, 0.1667, 0.4323], ["Ga", 0.5, 0.5, 0.4323], ["Ga", 0.6667, 0.8333, 0.4323], ["Ga", 0.5, 0.0, 0.4323], ["Ga", 0.6667, 0.3333, 0.4323], ["Ga", 0.8333, 0.6667, 0.4323], ["Ga", 0.8333, 0.1667, 0.4323], ["N", 0.1667, 0.6667, 0.4202], ["N", 0.3333, 1.0, 0.4202], ["N", 0.1667, 0.1667, 0.4202], ["N", 0.3333, 0.5, 0.4202], ["N", 0.5, 0.8333, 0.4202], ["N", 0.5, 0.3333, 0.4202], ["N", 0.6667, 0.6667, 0.4202], ["N", 0.8333, 1.0, 0.4202], ["N", 0.6667, 0.1667, 0.4202], ["N", 0.8333, 0.5, 0.4202], ["N", 0.0, 0.8333, 0.4202], ["N", 1.0, 0.3333, 0.4202], ["Ga", 0.1667, 0.6667, 0.3832], ["Ga", 0.3333, 1.0, 0.3832], ["Ga", 0.1667, 0.1667, 0.3832], ["Ga", 0.3333, 0.5, 0.3832], ["Ga", 0.5, 0.8333, 0.3832], ["Ga", 0.5, 0.3333, 0.3832], ["Ga", 0.6667, 0.6667, 0.3832], ["Ga", 0.8333, 1.0, 0.3832], ["Ga", 0.6667, 0.1667, 0.3832], ["Ga", 0.8333, 0.5, 0.3832], ["Ga", 0.0, 0.8333, 0.3832], ["Ga", 1.0, 0.3333, 0.3832], ["N", 0.0, 0.5, 0.3711], ["N", 0.1667, 0.8333, 0.3711], ["N", 0.0, 0.0, 0.3711], ["N", 0.1667, 0.3333, 0.3711], ["N", 0.3333, 0.6667, 0.3711], ["N", 0.3333, 0.1667, 0.3711], ["N", 0.5, 0.5, 0.3711], ["N", 0.6667, 0.8333, 0.3711], ["N", 0.5, 0.0, 0.3711], ["N", 0.6667, 0.3333, 0.3711], ["N", 0.8333, 0.6667, 0.3711], ["N", 0.8333, 0.1667, 0.3711], ["Ga", 0.0, 0.5, 0.3341], ["Ga", 0.1667, 0.8333, 0.3341], ["Ga", 0.0, 0.0, 0.3341], ["Ga", 0.1667, 0.3333, 0.3341], ["Ga", 0.3333, 0.6667, 0.3341], ["Ga", 0.3333, 0.1667, 0.3341], ["Ga", 0.5, 0.5, 0.3341], ["Ga", 0.6667, 0.8333, 0.3341], ["Ga", 0.5, 0.0, 0.3341], ["Ga", 0.6667, 0.3333, 0.3341], ["Ga", 0.8333, 0.6667, 0.3341], ["Ga", 0.8333, 0.1667, 0.3341], ["N", 0.1667, 0.6667, 0.322], ["N", 0.3333, 1.0, 0.322], ["N", 0.1667, 0.1667, 0.322], ["N", 0.3333, 0.5, 0.322], ["N", 0.5, 0.8333, 0.322], ["N", 0.5, 0.3333, 0.322], ["N", 0.6667, 0.6667, 0.322], ["N", 0.8333, 1.0, 0.322], ["N", 0.6667, 0.1667, 0.322], ["N", 0.8333, 0.5, 0.322], ["N", 0.0, 0.8333, 0.322], ["N", 1.0, 0.3333, 0.322], ["H", 0.3333, 1.0, 0.3027], ["H", 0.1667, 0.1667, 0.3027], ["H", 0.3333, 0.5, 0.3027], ["H", 0.5, 0.8333, 0.3027], ["H", 0.6667, 0.6667, 0.3027], ["H", 0.6667, 0.1667, 0.3027], ["H", 0.8333, 0.5, 0.3027], ["H", 0.0, 0.8333, 0.3027], ["H", 1.0, 0.3333, 0.3027], ["Ga", 0.0036, 0.4952, 0.0077], ["Ga", 0.1614, 0.8221, 0.9953], ["Ga", 0.9968, 0.9932, 0.9985], ["Ga", 0.1676, 0.336, 0.9996], ["Ga", 0.3356, 0.6662, 0.0067], ["Ga", 0.3253, 0.1604, 0.9959], ["Ga", 0.5019, 0.4985, 0.0083], ["Ga", 0.6656, 0.8306, 0.0001], ["Ga", 0.4988, 0.0031, 0.9963], ["Ga", 0.6739, 0.3535, 0.9997], ["Ga", 0.822, 0.6484, 0.9993], ["Ga", 0.8329, 0.1619, 0.9993], ["N", 0.1688, 0.6642, 0.0132], ["N", 0.327, 0.9947, 0.0096], ["N", 0.1636, 0.165, 0.0108], ["N", 0.336, 0.5002, 0.0143], ["N", 0.5007, 0.8361, 0.0118], ["N", 0.4956, 0.3273, 0.0118], ["N", 0.6676, 0.6663, 0.0134], ["N", 0.8312, 0.9955, 0.0125], ["N", 0.6674, 0.1753, 0.0095], ["N", 0.842, 0.5, 0.015], ["N", 0.9935, 0.8212, 0.0097], ["N", 0.9983, 0.3268, 0.0131], ["Ga", 0.1669, 0.669, 0.0507], ["Ga", 0.3324, 0.9992, 0.0472], ["Ga", 0.1665, 0.1654, 0.0481], ["Ga", 0.3319, 0.4986, 0.0513], ["Ga", 0.5026, 0.8367, 0.0495], ["Ga", 0.4985, 0.3287, 0.0497], ["Ga", 0.6694, 0.6694, 0.0503], ["Ga", 0.8344, 1.0, 0.0489], ["Ga", 0.6669, 0.1676, 0.0477], ["Ga", 0.8328, 0.5001, 0.0511], ["Ga", 0.9998, 0.832, 0.0477], ["Ga", 0.9992, 0.33, 0.0501], ["N", 0.0, 0.5, 0.0612], ["N", 0.1667, 0.8333, 0.0612], ["N", 0.0, 0.0, 0.0612], ["N", 0.1667, 0.3333, 0.0612], ["N", 0.3333, 0.6667, 0.0612], ["N", 0.3333, 0.1667, 0.0612], ["N", 0.5, 0.5, 0.0612], ["N", 0.6667, 0.8333, 0.0612], ["N", 0.5, 0.0, 0.0612], ["N", 0.6667, 0.3333, 0.0612], ["N", 0.8333, 0.6667, 0.0612], ["N", 0.8333, 0.1667, 0.0612], ["Ga", 0.0, 0.5, 0.0982], ["Ga", 0.1667, 0.8333, 0.0982], ["Ga", 0.0, 0.0, 0.0982], ["Ga", 0.1667, 0.3333, 0.0982], ["Ga", 0.3333, 0.6667, 0.0982], ["Ga", 0.3333, 0.1667, 0.0982], ["Ga", 0.5, 0.5, 0.0982], ["Ga", 0.6667, 0.8333, 0.0982], ["Ga", 0.5, 0.0, 0.0982], ["Ga", 0.6667, 0.3333, 0.0982], ["Ga", 0.8333, 0.6667, 0.0982], ["Ga", 0.8333, 0.1667, 0.0982], ["N", 0.1667, 0.6667, 0.1103], ["N", 0.3333, 1.0, 0.1103], ["N", 0.1667, 0.1667, 0.1103], ["N", 0.3333, 0.5, 0.1103], ["N", 0.5, 0.8333, 0.1103], ["N", 0.5, 0.3333, 0.1103], ["N", 0.6667, 0.6667, 0.1103], ["N", 0.8333, 1.0, 0.1103], ["N", 0.6667, 0.1667, 0.1103], ["N", 0.8333, 0.5, 0.1103], ["N", 0.0, 0.8333, 0.1103], ["N", 1.0, 0.3333, 0.1103], ["Ga", 0.1667, 0.6667, 0.1473], ["Ga", 0.3333, 1.0, 0.1473], ["Ga", 0.1667, 0.1667, 0.1473], ["Ga", 0.3333, 0.5, 0.1473], ["Ga", 0.5, 0.8333, 0.1473], ["Ga", 0.5, 0.3333, 0.1473], ["Ga", 0.6667, 0.6667, 0.1473], ["Ga", 0.8333, 1.0, 0.1473], ["Ga", 0.6667, 0.1667, 0.1473], ["Ga", 0.8333, 0.5, 0.1473], ["Ga", 0.0, 0.8333, 0.1473], ["Ga", 1.0, 0.3333, 0.1473], ["N", 0.0, 0.5, 0.1594], ["N", 0.1667, 0.8333, 0.1594], ["N", 0.0, 0.0, 0.1594], ["N", 0.1667, 0.3333, 0.1594], ["N", 0.3333, 0.6667, 0.1594], ["N", 0.3333, 0.1667, 0.1594], ["N", 0.5, 0.5, 0.1594], ["N", 0.6667, 0.8333, 0.1594], ["N", 0.5, 0.0, 0.1594], ["N", 0.6667, 0.3333, 0.1594], ["N", 0.8333, 0.6667, 0.1594], ["N", 0.8333, 0.1667, 0.1594], ["Ga", 0.0, 0.5, 0.1964], ["Ga", 0.1667, 0.8333, 0.1964], ["Ga", 0.0, 0.0, 0.1964], ["Ga", 0.1667, 0.3333, 0.1964], ["Ga", 0.3333, 0.6667, 0.1964], ["Ga", 0.3333, 0.1667, 0.1964], ["Ga", 0.5, 0.5, 0.1964], ["Ga", 0.6667, 0.8333, 0.1964], ["Ga", 0.5, 0.0, 0.1964], ["Ga", 0.6667, 0.3333, 0.1964], ["Ga", 0.8333, 0.6667, 0.1964], ["Ga", 0.8333, 0.1667, 0.1964], ["N", 0.1667, 0.6667, 0.2085], ["N", 0.3333, 1.0, 0.2085], ["N", 0.1667, 0.1667, 0.2085], ["N", 0.3333, 0.5, 0.2085], ["N", 0.5, 0.8333, 0.2085], ["N", 0.5, 0.3333, 0.2085], ["N", 0.6667, 0.6667, 0.2085], ["N", 0.8333, 1.0, 0.2085], ["N", 0.6667, 0.1667, 0.2085], ["N", 0.8333, 0.5, 0.2085], ["N", 0.0, 0.8333, 0.2085], ["N", 1.0, 0.3333, 0.2085], ["H", 0.3333, 1.0, 0.2278], ["H", 0.1667, 0.1667, 0.2278], ["H", 0.3333, 0.5, 0.2278], ["H", 0.5, 0.8333, 0.2278], ["H", 0.6667, 0.6667, 0.2278], ["H", 0.6667, 0.1667, 0.2278], ["H", 0.8333, 0.5, 0.2278], ["H", 0.0, 0.8333, 0.2278], ["H", 1.0, 0.3333, 0.2278], ["O", 0.5524, 0.6588, 0.5583], ["Sr", 0.8032, 0.7634, 0.5911], ["O", 0.749, 0.2104, 0.8583], ["O", 0.1355, 0.4108, 0.6752], ["O", 0.3098, 0.7624, 0.9124], ["O", 0.2048, 0.4669, 0.8706], ["Sr", 0.5887, 0.3852, 0.7069], ["O", 0.3226, 0.4338, 0.9207], ["O", 0.126, 0.1781, 0.8935], ["O", 0.3276, 0.1816, 0.9618], ["Ga", 0.156, 0.7725, 0.774], ["O", 0.9462, 0.4244, 0.9219], ["Sr", 0.5775, 0.2662, 0.8785], ["O", 0.2361, 0.5828, 0.728], ["O", 0.7993, 0.4268, 0.6762], ["Sr", 0.582, 0.298, 0.6476], ["Sr", 0.4711, 0.4225, 0.592], ["Sr", 0.1124, 0.7398, 0.5914], ["Ga", 0.2742, 0.3691, 0.8882], ["Sr", 0.892, 0.4741, 0.8156], ["Sr", 0.717, 0.2121, 0.9361], ["Sr", 0.1386, 0.0893, 0.5898], ["O", 0.0492, 0.8578, 0.8599], ["O", 0.6931, 0.8683, 0.6152], ["Sr", 0.9048, 0.3108, 0.6493], ["O", 0.5993, 0.3096, 0.5652], ["O", 0.3829, 0.2334, 0.7343], ["O", 0.1031, 0.7912, 0.6789], ["O", 0.4855, 0.5426, 0.8082], ["Sr", 0.3676, 0.5204, 0.7027], ["Sr", 0.9611, 0.3441, 0.8807], ["O", 0.1548, 0.7658, 0.9632], ["O", 0.8854, 0.6545, 0.5639], ["O", 0.6186, 0.0273, 0.7957], ["Sr", 0.2571, 0.6485, 0.6505], ["Sr", 0.2491, 0.3002, 0.6493], ["Sr", 0.8488, 0.5707, 0.9255], ["Sr", 0.5356, 0.8524, 0.9297], ["Sr", 0.5876, 0.6465, 0.6492], ["O", 0.0305, 0.5411, 0.6236], ["O", 0.1932, 0.4065, 0.9685], ["O", 0.3599, 0.2011, 0.6166], ["Sr", 0.0057, 0.184, 0.7035], ["O", 0.8088, 0.6258, 0.8313], ["Sr", 0.2523, 0.9712, 0.6448], ["O", 0.8354, 0.1007, 0.6726], ["O", 0.3313, 0.8463, 0.6155], ["Sr", 0.3225, 0.9681, 0.9344], ["Sr", 0.5633, 0.9707, 0.8687], ["Sr", 0.2889, 0.0393, 0.7074], ["Sr", 0.9031, 0.6353, 0.6494], ["Sr", 0.773, 0.1098, 0.7594], ["Sr", 0.4749, 0.7677, 0.5948], ["Sr", 0.0168, 0.5101, 0.7076], ["Sr", 0.2264, 0.1013, 0.8578], ["O", 0.9248, 0.0281, 0.7812], ["Sr", 0.8029, 0.0992, 0.8259], ["O", 0.4719, 0.4183, 0.6712], ["Ga", 0.8243, 0.9744, 0.953], ["O", 0.8554, 0.1478, 0.9656], ["O", 0.0886, 0.1458, 0.8278], ["Sr", 0.1398, 0.4233, 0.5967], ["Sr", 0.1775, 0.5595, 0.9372], ["O", 0.4687, 0.7283, 0.6764], ["Sr", 0.1285, 0.2108, 0.94], ["Sr", 0.1485, 0.0495, 0.7586], ["Sr", 0.265, 0.4184, 0.8292], ["Sr", 0.4545, 0.4212, 0.7671], ["Sr", 0.2279, 0.7059, 0.8694], ["O", 0.0258, 0.4874, 0.5663], ["O", 0.9428, 0.3074, 0.7339], ["O", 0.5423, 0.0573, 0.9089], ["Sr", 0.7341, 0.7968, 0.7182], ["O", 0.212, 0.2967, 0.7776], ["O", 0.41, 0.778, 0.8399], ["O", 0.7159, 0.5042, 0.9744], ["O", 0.6911, 0.5392, 0.6177], ["Sr", 0.5179, 0.7707, 0.803], ["O", 0.9834, 0.5511, 0.8594], ["Ga", 0.0542, 0.1935, 0.7963], ["O", 0.987, 0.9826, 0.9638], ["O", 0.8256, 0.7822, 0.6745], ["Sr", 0.473, 0.0894, 0.5917], ["O", 0.0022, 0.5995, 0.7775], ["O", 0.5106, 0.9992, 0.9626], ["O", 0.2194, 0.8778, 0.7437], ["O", 0.9258, 0.9875, 0.5648], ["O", 0.0217, 0.199, 0.6165], ["O", 0.9998, 0.955, 0.7187], ["O", 0.7901, 0.9792, 0.9197], ["O", 0.1214, 0.064, 0.6712], ["Sr", 0.9476, 0.8725, 0.8165], ["Sr", 0.3872, 0.9612, 0.8135], ["Sr", 0.5975, 0.9811, 0.6826], ["O", 0.9856, 0.3149, 0.8035], ["Sr", 0.9032, 0.9838, 0.6436], ["O", 0.3073, 0.7417, 0.782], ["O", 0.3649, 0.5406, 0.6192], ["O", 0.6385, 0.9419, 0.7274], ["O", 0.7443, 0.8805, 0.8476], ["O", 0.1586, 0.9113, 0.7948], ["Sr", 0.4923, 0.4115, 0.9447], ["Ga", 0.0072, 0.8855, 0.6873], ["Ga", 0.9127, 0.67, 0.8613], ["O", 0.2225, 0.9531, 0.5628], ["Sr", 0.6075, 0.6159, 0.8503], ["O", 0.4563, 0.0912, 0.675], ["O", 0.4135, 0.0598, 0.8545], ["O", 0.5674, 0.9768, 0.5638], ["O", 0.2423, 0.3293, 0.5651], ["Sr", 0.117, 0.4648, 0.7654], ["O", 0.5733, 0.5654, 0.7306], ["O", 0.0219, 0.8643, 0.617], ["Sr", 0.8101, 0.4381, 0.5914], ["O", 0.6686, 0.8151, 0.9658], ["Sr", 0.7937, 0.0848, 0.5921], ["Sr", 0.8946, 0.9277, 0.884], ["Sr", 0.3925, 0.8098, 0.7397], ["O", 0.7986, 0.6637, 0.8876], ["O", 0.6352, 0.3673, 0.9211], ["O", 0.7052, 0.2185, 0.6149], ["O", 0.4025, 0.3651, 0.8654]]}, "structure_after_r2scan": {"lattice_angstrom": [[9.567, 5.524, 0.0], [-9.567, 5.524, 0.0], [0.0, 0.0, 52.886]], "sites_fractional": [["Ga", 0.9979, 0.4985, 0.533], ["Ga", 0.1773, 0.8636, 0.5305], ["Ga", 0.9858, 0.9971, 0.5327], ["Ga", 0.1769, 0.3314, 0.5332], ["Ga", 0.3301, 0.6678, 0.5245], ["Ga", 0.3227, 0.1518, 0.5315], ["Ga", 0.505, 0.5193, 0.5307], ["Ga", 0.6529, 0.8119, 0.5312], ["Ga", 0.5124, 0.0, 0.5318], ["Ga", 0.6545, 0.3351, 0.5327], ["Ga", 0.846, 0.6666, 0.5313], ["Ga", 0.8337, 0.1657, 0.5241], ["N", 0.165, 0.6774, 0.5207], ["N", 0.3524, 0.0063, 0.5167], ["N", 0.1597, 0.1596, 0.5192], ["N", 0.3316, 0.5021, 0.5177], ["N", 0.5001, 0.8302, 0.5175], ["N", 0.4863, 0.3357, 0.52], ["N", 0.6798, 0.6659, 0.517], ["N", 0.8176, 0.9899, 0.5178], ["N", 0.6689, 0.1735, 0.5187], ["N", 0.831, 0.4927, 0.5189], ["N", 0.0033, 0.8412, 0.5183], ["N", 0.0072, 0.333, 0.5195], ["Ga", 0.1643, 0.6686, 0.4818], ["Ga", 0.336, 0.0012, 0.4809], ["Ga", 0.1655, 0.1653, 0.4824], ["Ga", 0.3332, 0.4982, 0.4809], ["Ga", 0.502, 0.8351, 0.4808], ["Ga", 0.4975, 0.3334, 0.4826], ["Ga", 0.669, 0.6666, 0.481], ["Ga", 0.8318, 0.9967, 0.4811], ["Ga", 0.6649, 0.1681, 0.4815], ["Ga", 0.8321, 0.4987, 0.4824], ["Ga", 0.9996, 0.8344, 0.4819], ["Ga", 0.0033, 0.3353, 0.4818], ["N", 0.0, 0.5, 0.4693], ["N", 0.1667, 0.8333, 0.4693], ["N", 0.0, 0.0, 0.4693], ["N", 0.1667, 0.3333, 0.4693], ["N", 0.3333, 0.6667, 0.4693], ["N", 0.3333, 0.1667, 0.4693], ["N", 0.5, 0.5, 0.4693], ["N", 0.6667, 0.8333, 0.4693], ["N", 0.5, 0.0, 0.4693], ["N", 0.6667, 0.3333, 0.4693], ["N", 0.8333, 0.6667, 0.4693], ["N", 0.8333, 0.1667, 0.4693], ["Ga", 0.0, 0.5, 0.4323], ["Ga", 0.1667, 0.8333, 0.4323], ["Ga", 0.0, 0.0, 0.4323], ["Ga", 0.1667, 0.3333, 0.4323], ["Ga", 0.3333, 0.6667, 0.4323], ["Ga", 0.3333, 0.1667, 0.4323], ["Ga", 0.5, 0.5, 0.4323], ["Ga", 0.6667, 0.8333, 0.4323], ["Ga", 0.5, 0.0, 0.4323], ["Ga", 0.6667, 0.3333, 0.4323], ["Ga", 0.8333, 0.6667, 0.4323], ["Ga", 0.8333, 0.1667, 0.4323], ["N", 0.1667, 0.6667, 0.4202], ["N", 0.3333, 1.0, 0.4202], ["N", 0.1667, 0.1667, 0.4202], ["N", 0.3333, 0.5, 0.4202], ["N", 0.5, 0.8333, 0.4202], ["N", 0.5, 0.3333, 0.4202], ["N", 0.6667, 0.6667, 0.4202], ["N", 0.8333, 1.0, 0.4202], ["N", 0.6667, 0.1667, 0.4202], ["N", 0.8333, 0.5, 0.4202], ["N", 0.0, 0.8333, 0.4202], ["N", 1.0, 0.3333, 0.4202], ["Ga", 0.1667, 0.6667, 0.3832], ["Ga", 0.3333, 1.0, 0.3832], ["Ga", 0.1667, 0.1667, 0.3832], ["Ga", 0.3333, 0.5, 0.3832], ["Ga", 0.5, 0.8333, 0.3832], ["Ga", 0.5, 0.3333, 0.3832], ["Ga", 0.6667, 0.6667, 0.3832], ["Ga", 0.8333, 1.0, 0.3832], ["Ga", 0.6667, 0.1667, 0.3832], ["Ga", 0.8333, 0.5, 0.3832], ["Ga", 0.0, 0.8333, 0.3832], ["Ga", 1.0, 0.3333, 0.3832], ["N", 0.0, 0.5, 0.3711], ["N", 0.1667, 0.8333, 0.3711], ["N", 0.0, 0.0, 0.3711], ["N", 0.1667, 0.3333, 0.3711], ["N", 0.3333, 0.6667, 0.3711], ["N", 0.3333, 0.1667, 0.3711], ["N", 0.5, 0.5, 0.3711], ["N", 0.6667, 0.8333, 0.3711], ["N", 0.5, 0.0, 0.3711], ["N", 0.6667, 0.3333, 0.3711], ["N", 0.8333, 0.6667, 0.3711], ["N", 0.8333, 0.1667, 0.3711], ["Ga", 0.0, 0.5, 0.3341], ["Ga", 0.1667, 0.8333, 0.3341], ["Ga", 0.0, 0.0, 0.3341], ["Ga", 0.1667, 0.3333, 0.3341], ["Ga", 0.3333, 0.6667, 0.3341], ["Ga", 0.3333, 0.1667, 0.3341], ["Ga", 0.5, 0.5, 0.3341], ["Ga", 0.6667, 0.8333, 0.3341], ["Ga", 0.5, 0.0, 0.3341], ["Ga", 0.6667, 0.3333, 0.3341], ["Ga", 0.8333, 0.6667, 0.3341], ["Ga", 0.8333, 0.1667, 0.3341], ["N", 0.1667, 0.6667, 0.322], ["N", 0.3333, 1.0, 0.322], ["N", 0.1667, 0.1667, 0.322], ["N", 0.3333, 0.5, 0.322], ["N", 0.5, 0.8333, 0.322], ["N", 0.5, 0.3333, 0.322], ["N", 0.6667, 0.6667, 0.322], ["N", 0.8333, 1.0, 0.322], ["N", 0.6667, 0.1667, 0.322], ["N", 0.8333, 0.5, 0.322], ["N", 0.0, 0.8333, 0.322], ["N", 1.0, 0.3333, 0.322], ["H", 0.3333, 1.0, 0.3027], ["H", 0.1667, 0.1667, 0.3027], ["H", 0.3333, 0.5, 0.3027], ["H", 0.5, 0.8333, 0.3027], ["H", 0.6667, 0.6667, 0.3027], ["H", 0.6667, 0.1667, 0.3027], ["H", 0.8333, 0.5, 0.3027], ["H", 0.0, 0.8333, 0.3027], ["H", 1.0, 0.3333, 0.3027], ["Ga", 0.0138, 0.4945, 0.0032], ["Ga", 0.162, 0.8244, 0.996], ["Ga", 0.9985, 0.9995, 0.9979], ["Ga", 0.1714, 0.3435, 0.0012], ["Ga", 0.3274, 0.6501, 0.0024], ["Ga", 0.3315, 0.1682, 0.9965], ["Ga", 0.5213, 0.4983, 0.0032], ["Ga", 0.6644, 0.832, 0.9997], ["Ga", 0.496, 0.9985, 0.9964], ["Ga", 0.6669, 0.3447, 0.0016], ["Ga", 0.8214, 0.6529, 0.0003], ["Ga", 0.8329, 0.1647, 0.0004], ["N", 0.1704, 0.665, 0.0129], ["N", 0.3269, 0.9968, 0.0097], ["N", 0.1654, 0.1692, 0.0105], ["N", 0.3503, 0.4981, 0.0132], ["N", 0.4935, 0.8281, 0.0106], ["N", 0.4955, 0.3233, 0.0141], ["N", 0.6712, 0.6733, 0.0141], ["N", 0.8312, 0.9972, 0.0124], ["N", 0.6649, 0.1702, 0.0104], ["N", 0.8459, 0.4993, 0.0121], ["N", 0.9946, 0.8269, 0.0096], ["N", 0.998, 0.326, 0.0143], ["Ga", 0.1675, 0.6684, 0.0496], ["Ga", 0.3325, 0.0001, 0.047], ["Ga", 0.1668, 0.1664, 0.0479], ["Ga", 0.3357, 0.4997, 0.0499], ["Ga", 0.4997, 0.8338, 0.0482], ["Ga", 0.4979, 0.3304, 0.05], ["Ga", 0.6675, 0.6688, 0.0501], ["Ga", 0.8338, 0.9994, 0.0487], ["Ga", 0.6659, 0.1665, 0.0481], ["Ga", 0.8349, 0.5001, 0.0496], ["Ga", 0.9998, 0.8331, 0.0475], ["Ga", 0.999, 0.3314, 0.0503], ["N", 0.0, 0.5, 0.0612], ["N", 0.1667, 0.8333, 0.0612], ["N", 0.0, 0.0, 0.0612], ["N", 0.1667, 0.3333, 0.0612], ["N", 0.3333, 0.6667, 0.0612], ["N", 0.3333, 0.1667, 0.0612], ["N", 0.5, 0.5, 0.0612], ["N", 0.6667, 0.8333, 0.0612], ["N", 0.5, 0.0, 0.0612], ["N", 0.6667, 0.3333, 0.0612], ["N", 0.8333, 0.6667, 0.0612], ["N", 0.8333, 0.1667, 0.0612], ["Ga", 0.0, 0.5, 0.0982], ["Ga", 0.1667, 0.8333, 0.0982], ["Ga", 0.0, 0.0, 0.0982], ["Ga", 0.1667, 0.3333, 0.0982], ["Ga", 0.3333, 0.6667, 0.0982], ["Ga", 0.3333, 0.1667, 0.0982], ["Ga", 0.5, 0.5, 0.0982], ["Ga", 0.6667, 0.8333, 0.0982], ["Ga", 0.5, 0.0, 0.0982], ["Ga", 0.6667, 0.3333, 0.0982], ["Ga", 0.8333, 0.6667, 0.0982], ["Ga", 0.8333, 0.1667, 0.0982], ["N", 0.1667, 0.6667, 0.1103], ["N", 0.3333, 1.0, 0.1103], ["N", 0.1667, 0.1667, 0.1103], ["N", 0.3333, 0.5, 0.1103], ["N", 0.5, 0.8333, 0.1103], ["N", 0.5, 0.3333, 0.1103], ["N", 0.6667, 0.6667, 0.1103], ["N", 0.8333, 1.0, 0.1103], ["N", 0.6667, 0.1667, 0.1103], ["N", 0.8333, 0.5, 0.1103], ["N", 0.0, 0.8333, 0.1103], ["N", 1.0, 0.3333, 0.1103], ["Ga", 0.1667, 0.6667, 0.1473], ["Ga", 0.3333, 1.0, 0.1473], ["Ga", 0.1667, 0.1667, 0.1473], ["Ga", 0.3333, 0.5, 0.1473], ["Ga", 0.5, 0.8333, 0.1473], ["Ga", 0.5, 0.3333, 0.1473], ["Ga", 0.6667, 0.6667, 0.1473], ["Ga", 0.8333, 1.0, 0.1473], ["Ga", 0.6667, 0.1667, 0.1473], ["Ga", 0.8333, 0.5, 0.1473], ["Ga", 0.0, 0.8333, 0.1473], ["Ga", 1.0, 0.3333, 0.1473], ["N", 0.0, 0.5, 0.1594], ["N", 0.1667, 0.8333, 0.1594], ["N", 0.0, 0.0, 0.1594], ["N", 0.1667, 0.3333, 0.1594], ["N", 0.3333, 0.6667, 0.1594], ["N", 0.3333, 0.1667, 0.1594], ["N", 0.5, 0.5, 0.1594], ["N", 0.6667, 0.8333, 0.1594], ["N", 0.5, 0.0, 0.1594], ["N", 0.6667, 0.3333, 0.1594], ["N", 0.8333, 0.6667, 0.1594], ["N", 0.8333, 0.1667, 0.1594], ["Ga", 0.0, 0.5, 0.1964], ["Ga", 0.1667, 0.8333, 0.1964], ["Ga", 0.0, 0.0, 0.1964], ["Ga", 0.1667, 0.3333, 0.1964], ["Ga", 0.3333, 0.6667, 0.1964], ["Ga", 0.3333, 0.1667, 0.1964], ["Ga", 0.5, 0.5, 0.1964], ["Ga", 0.6667, 0.8333, 0.1964], ["Ga", 0.5, 0.0, 0.1964], ["Ga", 0.6667, 0.3333, 0.1964], ["Ga", 0.8333, 0.6667, 0.1964], ["Ga", 0.8333, 0.1667, 0.1964], ["N", 0.1667, 0.6667, 0.2085], ["N", 0.3333, 1.0, 0.2085], ["N", 0.1667, 0.1667, 0.2085], ["N", 0.3333, 0.5, 0.2085], ["N", 0.5, 0.8333, 0.2085], ["N", 0.5, 0.3333, 0.2085], ["N", 0.6667, 0.6667, 0.2085], ["N", 0.8333, 1.0, 0.2085], ["N", 0.6667, 0.1667, 0.2085], ["N", 0.8333, 0.5, 0.2085], ["N", 0.0, 0.8333, 0.2085], ["N", 1.0, 0.3333, 0.2085], ["H", 0.3333, 1.0, 0.2278], ["H", 0.1667, 0.1667, 0.2278], ["H", 0.3333, 0.5, 0.2278], ["H", 0.5, 0.8333, 0.2278], ["H", 0.6667, 0.6667, 0.2278], ["H", 0.6667, 0.1667, 0.2278], ["H", 0.8333, 0.5, 0.2278], ["H", 0.0, 0.8333, 0.2278], ["H", 1.0, 0.3333, 0.2278], ["O", 0.5468, 0.6639, 0.558], ["Sr", 0.8017, 0.7796, 0.5917], ["O", 0.7644, 0.2666, 0.8548], ["O", 0.1338, 0.4355, 0.6751], ["O", 0.3028, 0.7928, 0.9127], ["O", 0.2174, 0.5156, 0.8706], ["Sr", 0.5872, 0.4111, 0.7081], ["O", 0.3201, 0.4709, 0.9235], ["O", 0.1211, 0.2311, 0.8935], ["O", 0.3505, 0.2102, 0.963], ["Ga", 0.1477, 0.8008, 0.7746], ["O", 0.9651, 0.419, 0.9236], ["Sr", 0.6029, 0.337, 0.873], ["O", 0.2346, 0.6129, 0.7282], ["O", 0.7963, 0.4484, 0.6759], ["Sr", 0.5789, 0.3186, 0.6489], ["Sr", 0.4686, 0.4407, 0.5931], ["Sr", 0.1091, 0.7575, 0.5922], ["Ga", 0.2806, 0.418, 0.8899], ["Sr", 0.9022, 0.5087, 0.8188], ["Sr", 0.7217, 0.2274, 0.9348], ["Sr", 0.1345, 0.1097, 0.5913], ["O", 0.0553, 0.9004, 0.8615], ["O", 0.6928, 0.8866, 0.6152], ["Sr", 0.9014, 0.3321, 0.6501], ["O", 0.6028, 0.3224, 0.5657], ["O", 0.383, 0.2622, 0.7353], ["O", 0.0999, 0.8123, 0.6794], ["O", 0.4877, 0.5838, 0.8095], ["Sr", 0.3677, 0.5491, 0.7035], ["Sr", 0.9727, 0.3673, 0.8798], ["O", 0.1492, 0.7768, 0.9632], ["O", 0.8875, 0.6718, 0.5643], ["O", 0.6133, 0.0613, 0.7943], ["Sr", 0.2547, 0.6682, 0.6508], ["Sr", 0.2473, 0.3209, 0.6505], ["Sr", 0.883, 0.5932, 0.9165], ["Sr", 0.537, 0.8712, 0.9275], ["Sr", 0.5864, 0.6666, 0.6501], ["O", 0.0281, 0.5634, 0.623], ["O", 0.1778, 0.4646, 0.9755], ["O", 0.3571, 0.2195, 0.6173], ["Sr", 0.0043, 0.2107, 0.7041], ["O", 0.8147, 0.66, 0.8336], ["Sr", 0.2497, 0.9907, 0.6456], ["O", 0.8334, 0.1231, 0.6729], ["O", 0.3279, 0.8665, 0.6144], ["Sr", 0.3254, 0.9931, 0.9358], ["Sr", 0.566, 0.0274, 0.8662], ["Sr", 0.2872, 0.0657, 0.7081], ["Sr", 0.9006, 0.6571, 0.6502], ["Sr", 0.7666, 0.1374, 0.758], ["Sr", 0.4735, 0.7837, 0.5955], ["Sr", 0.017, 0.5389, 0.7075], ["Sr", 0.2336, 0.1451, 0.8602], ["O", 0.9241, 0.07, 0.783], ["Sr", 0.801, 0.1347, 0.8235], ["O", 0.4695, 0.44, 0.672], ["Ga", 0.8248, 0.9918, 0.9536], ["O", 0.8569, 0.1664, 0.9665], ["O", 0.0996, 0.1808, 0.8287], ["Sr", 0.1369, 0.4395, 0.5974], ["Sr", 0.1853, 0.5975, 0.9382], ["O", 0.4648, 0.7503, 0.6755], ["Sr", 0.094, 0.2569, 0.9387], ["Sr", 0.1498, 0.0841, 0.7589], ["Sr", 0.2692, 0.4513, 0.8295], ["Sr", 0.458, 0.4558, 0.7679], ["Sr", 0.2282, 0.7422, 0.8704], ["O", 0.0148, 0.4892, 0.5664], ["O", 0.9426, 0.3361, 0.7341], ["O", 0.5404, 0.0728, 0.9086], ["Sr", 0.7359, 0.8231, 0.7191], ["O", 0.2166, 0.3333, 0.7783], ["O", 0.408, 0.8352, 0.84], ["O", 0.6656, 0.5006, 0.9783], ["O", 0.6889, 0.5582, 0.618], ["Sr", 0.508, 0.8073, 0.8035], ["O", 0.9694, 0.5885, 0.871], ["Ga", 0.062, 0.2321, 0.7977], ["O", 0.9948, 0.0119, 0.9632], ["O", 0.8243, 0.8045, 0.6751], ["Sr", 0.4749, 0.1085, 0.5932], ["O", 0.9947, 0.6275, 0.7794], ["O", 0.5096, 0.0048, 0.9626], ["O", 0.2135, 0.9051, 0.7442], ["O", 0.9246, 0.0017, 0.5647], ["O", 0.0166, 0.2159, 0.6166], ["O", 0.0014, 0.984, 0.719], ["O", 0.799, 0.0209, 0.9209], ["O", 0.119, 0.0841, 0.671], ["Sr", 0.9507, 0.9119, 0.8173], ["Sr", 0.3857, 0.0078, 0.8121], ["Sr", 0.5937, 0.0023, 0.6828], ["O", 0.0048, 0.3606, 0.8072], ["Sr", 0.8993, 0.0042, 0.6446], ["O", 0.2993, 0.7712, 0.7825], ["O", 0.3629, 0.5578, 0.6194], ["O", 0.6348, 0.965, 0.7272], ["O", 0.7473, 0.924, 0.8475], ["O", 0.1523, 0.9423, 0.7948], ["Sr", 0.5025, 0.4264, 0.9398], ["Ga", 0.0062, 0.9086, 0.688], ["Ga", 0.913, 0.7165, 0.8636], ["O", 0.231, 0.002, 0.5586], ["Sr", 0.6117, 0.6632, 0.8509], ["O", 0.4512, 0.1111, 0.6752], ["O", 0.4326, 0.1319, 0.8513], ["O", 0.5579, 0.9863, 0.5645], ["O", 0.2381, 0.3411, 0.5656], ["Sr", 0.1143, 0.497, 0.7661], ["O", 0.572, 0.5921, 0.7306], ["O", 0.021, 0.8824, 0.6166], ["Sr", 0.8083, 0.4553, 0.5925], ["O", 0.6716, 0.8284, 0.9651], ["Sr", 0.7908, 0.1032, 0.5928], ["Sr", 0.8958, 0.9734, 0.884], ["Sr", 0.3888, 0.8393, 0.7407], ["O", 0.7927, 0.7131, 0.8885], ["O", 0.6652, 0.4002, 0.9176], ["O", 0.7025, 0.2358, 0.6157], ["O", 0.4132, 0.412, 0.869]]}, "definitions": "The barrier for holes is the channel's valence edge less the insulator's, and that for electrons is the insulator's conduction edge less the channel's. By our own rule, the glass's valence edge passes over one filled level for every 20 anions, which in oxides usually puts it 0.2 to 0.7 eV under the highest, and with nitrogen can put it further. Its conduction edge passes over up to as many empty levels that are spread over fewer than ten atoms.", "run_times": ["r²SCAN and HSE06 on the channel's crystal (4 atoms): 11 s on 16 vCPUs (Intel Xeon).", "melt, quench and vibrations of the glass with PET-MAD, 6 runs (113 atoms): 2,013 to 2,637 s each on 4 vCPUs (AMD EPYC).", "r²SCAN relaxation of the glass in the DFT code, 6 runs (113 atoms): 392 to 1,132 s each on 16 vCPUs (Intel Xeon).", "levels of the glass in the DFT code, once with HSE06 and twice with dielectric-dependent PBE0, 6 runs (113 atoms): 566 to 2,384 s each on 16 vCPUs (Intel Xeon).", "melt and quench of the insulator on the channel with PET-MAD, 10 runs (290 atoms): 1,496 to 3,274 s each on 16 vCPUs (AMD EPYC).", "r²SCAN relaxation of the stack in the DFT code, 10 runs (380 atoms): 614 to 1,552 s each on 16 vCPUs (Intel Xeon)."]}